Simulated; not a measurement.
{"formula": "Hf3O3N2", "space_group": "Cmcm", "property": "point defect", "of": {"defect": "N on O's site", "site": ["O", "4c", 0, 0.7519, 0.25]}, "method": {"name": "r²SCAN supercell at one k-point, searched from several starting structures in PBEsol, relaxed in VASP, given its energies by single points in our DFT code, corrected for its size, and set against HSE06's band edges", "program": "VASP 6.6.1 for the supercells' structures, with our DFT code for their energies, our DFT code for the band edges and the permittivity, and pydefect 0.10.1 for the correction", "known_error": "This sort of defect wasn't checked systematically, but donors' levels deeper than 0.1 eV were 0.4 eV from measured ones on average, and anion vacancies' 0.6 eV; formation energies were 0.5 eV off for Schottky and Frenkel pairs, nearly all in halides, and a like calculation of neutral oxygen vacancies was 0.8 eV off. All those tests but the oxygen vacancies' had VASP's energies for the supercells, and not our DFT code's. The cells weren't relaxed again in our DFT code, which would usually change the energies only slightly."}, "notes": ["Charges from +1 to −1 were calculated, in a supercell of 80 atoms whose images lie 10.5 Å apart. There, at one mean-value k-point, away from Γ, VASP relaxed nine defect structures with PBEsol, and then, with r²SCAN, the best at each charge that the defect held. A relaxation stops, often at its first step in the second functional, once it is predicted to gain under 4 meV more in the first or 8 meV in the second, and that gain is counted. One that runs out of steps may have up to 50 meV left. The size correction (after Kumagai and Oba) uses a static permittivity of 12 to 22 by axis. Of two sites it is on the one that is lowest at a charge of −1, by 0.74 eV in PBEsol. Its other charges were started only there, and on another site its levels may differ.", "The remaining notes are on the crystal's structure and ground state.", "The gap in r²SCAN is typically 20 to 30% too narrow, by our tests."], "caution": "Some of these results are doubtful; see the notes after them.", "structure": {"cell": {"a": 4.031, "b": 10.51, "c": 10.535}, "sites": [["Hf", "4c", 0, 0.1918, 0.25], ["Hf", "8f", 0, 0.1438, 0.5571], ["O", "4c", 0, 0.7519, 0.25], ["O", "8f", 0, 0.0436, 0.116], ["N", "8f", 0, 0.3008, 0.0789]], "relaxed_in": "r²SCAN", "starting_structure": "a calculated one from the Materials Project"}, "values": {"host_band_gap_eV": 4.58, "stable_charges": [0, -1], "further_charges_may_be_stable": true, "transition_levels": [{"charges": "0/-1", "above_valence_band_eV": null, "below_conduction_band_eV": null}], "formation_energy_with_fermi_level_at_valence_band_top_eV": {"0": null, "-1": 2.37}, "formation_energy_with_fermi_level_in_mid_gap_eV": 0.08, "growth_for_these_energies": {"favours_the_defect": "most", "chemical_potentials_from_elements_at_0_K_eV": {"N": -1.03, "O": -4.17}, "in_equilibrium_with": ["the phases into which the crystal would decompose, in its place", "N₂ gas at 1000 K and 1 bar", "solid HfO₂ from the Materials Project", "solid Hf₂ON₂ from the Materials Project"]}, "opposite_growth": {"chemical_potentials_from_elements_at_0_K_eV": {"N": -1.79, "O": -4.68}, "in_equilibrium_with": ["the phases into which the crystal would decompose, in its place", "solid HfO₂ from the Materials Project", "solid Hf₂ON₂ from the Materials Project", "solid HfN from OQMD"], "adds_to_formation_energy_eV": 0.25}}, "ground_state": {"method": "r²SCAN", "program": "our DFT code", "energy_above_hull_meV_per_atom": 25, "magnetic_order": "none"}, "notes_on_the_results": {"notes": ["Aligned by the mean electrostatic potential, HSE06's valence-band top lies 0.48 eV below r²SCAN's, and its conduction-band bottom 0.32 eV above r²SCAN's, whose gap is 3.77 eV with the supercell's settings. These values leave out spin–orbit coupling, which hardly changes the ground state's gap. Unless it is said below, a deep level stays put while those edges move, so its depth changes by that edge's shift.", "The formation energies and levels are from single points in our DFT code with r²SCAN, at the same k-point, on the structures that VASP relaxed: the perfect cell's and the defect's at charges of +1, 0 and −1. The elements' energies are our DFT code's too, as the chemical potentials are. The structures, the spins, the orbitals that decide which states count, the trapped hole's binding and the band masses are VASP's. So are r²SCAN's own gap and band edges above.", "The level (0/−1) isn't settled: at a charge of 0, the search for a trapped hole found only one that has at most a quarter of its orbital on any one atom, and whose depth this method can't give. Such a carrier can still be a small polaron that one atom shares with its neighbours. By r²SCAN or r²SCAN+rVV10, with the self-interaction taken out, most that we examined had over two thirds of their orbital on seven atoms. It isn't known whether the defect can turn positive.", "At a charge of −1, it has 4 Hf at 2.07 to 2.22 Å, where O had 4 Hf at 2.11 to 2.31 Å.", "These energies put the crystal 7 meV per atom above its competing phases of other formulas, which is within the functional's error, so it is taken as level with them, which narrows the chemical potentials' range or fixes them.", "These further numbers aren't settled. A state at a charge of 0 isn't counted, since a carrier might trap itself more deeply. If it is counted, then by r²SCAN's own states, at +1, 0 and −1, (0/−1) lies 0.13 eV above the valence-band top. A carrier in a wide orbital is counted from its band edge there, and moves with it from r²SCAN to HSE06. The energy of a hole in a wide orbital depends on the cell. At its one k-point, the perfect crystal's highest filled level lies 0.10 eV below the valence-band top. At a charge of 0 the search for a trapped hole found one that is bound by 0.43 eV, but only 21% of it lies on its leading atom. The distortion that traps the hole costs 0.85 eV, so that its light would peak at 3.29 eV.", "These numbers aren't settled, and are only for information. With the Fermi level at the valence-band top, the formation energy came out at 2.31 eV or less at a charge of 0. A bound isn't a run's energy, but that of the next charge with a weakly bound carrier added.", "With the Fermi level at the valence-band top, the formation energy is 2.32 eV at a charge of +1. By these runs that charge is never stable, and in a larger cell the defect may not keep it.", "N₂ and O₂ are taken as no richer than at 1000 K and 1 bar, and all else is at 0 K. With the Fermi level less than 2.21 eV below the conduction-band bottom its energy is below zero, so it would form until it had pushed the Fermi level back.", "Only the nearest neighbours are listed, so longer bonds may be left out. HSE06 often makes so wide a gap too narrow, by a few tenths of an eV or, in the widest, by over 2 eV, so levels may lie further from one edge or both than is given, and one just inside the true gap may be missed. The edges' error also passes into the formation energies of charged states, and of those with a shallow or localised carrier.", "The remaining notes are on the crystal's structure and ground state.", "The crystal lies 25 meV per atom above another structure of this formula, one from our own calculations in space group Cmc2_1."]}, "run_times": {"this_property": ["Our DFT code, r²SCAN single point, 5 runs: from 7 s (16 atoms, 48 k-points) to 1.8 min (80 atoms, 1 k-point, charged cell) on 4 vCPUs (Intel Xeon), summing to 4.0 min.", "Our DFT code, HSE06 single point with band energies (16 atoms, 24 k-points, bands at 3 k-points): 56 s on 16 vCPUs (Intel Xeon).", "Our DFT code, r²SCAN single point with band energies (16 atoms, 96 k-points, bands at 4 k-points): 12 s on 4 vCPUs (Intel Xeon 6975P-C).", "Our DFT code, r²SCAN DFPT Γ-point phonons, permittivity and Born charges with their ground state (16 atoms, 48 k-points, further k-points of its own for the field's response): 60 s on 16 vCPUs (AMD EPYC).", "pydefect, finite-size charge corrections, 16 runs: 1 to 2 s each on 4 vCPUs (AMD EPYC), summing to 31 s.", "Its runs, timed or not, include those on the perfect crystal, and any on an element, but not those behind its hull of competing phases."]}}